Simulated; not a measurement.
{"fragment": "Al(CH3)2", "formula": "AlC2H6", "covered_by": "CH3*, 10 in the cell, or 8.6 a nm²", "face": "Al₃Sc(111)", "about": "Part of a network of reactions for the thermal atomic layer deposition of Al3Sc on itself. The slab was cut from the crystal at rev-vdW-DF2's lattice (a = 4.094 Å), and is 7.3 Å thick, with its lowest 50% of atoms held and Al and Sc outermost. In rev-vdW-DF2 it had the lowest surface energy of 9 endings of 5 low-index faces that aren't polar, each in its smallest cell, at chemical potentials midway between those of the film's equilibria with its two neighbouring solids. In rev-vdW-DF2's tests of this slab with Cl, CO and an adatom, a finer k-mesh than the energies' moved an energy of adsorption by up to 0.03 eV (2.3%), a wider cell (where the site was the same) by 0.04 eV (2.8%), and more held layers by 0.11 eV (7.6%), where the percentages are of those energies' mean size.", "method": "Plane-wave PAW DFT in our DFT code. rev-vdW-DF2 made the structures and vibrations, from starts that learned potentials proposed, and r²SCAN+rVV10, optB88-vdW and RPBE are single points on those structures. optB88-vdW is close kin to rev-vdW-DF2, so their agreement shows little. RPBE has no dispersion, so it binds large fragments too weakly, to the slab and to each other. A star marks what is adsorbed. Energies are electronic, with no zero-point energy unless they say so. PET-MAD ran with D3 dispersion. The slab is Al48Sc16, with its lowest 32 atoms held, in a cell of 1.16 nm² by 25 Å, with a dipole correction. Its k-mesh is 2×2 shifted for structures and 3×3 shifted for energies, which are extrapolated from a Gaussian smearing of 0.2 eV. Each energy had a search for lower electronic states. rev-vdW-DF2's also tested for a magnet, and the other methods have spin only where it found one. In a bond or a structure the slab's atoms are marked (s) and the layer's (l), and z is from the slab's highest atom under the layer alone. Atoms count as bonded within 1.22 times the sum of their covalent radii plus 0.1 Å, and hollows of different stacking aren't told apart. Wavenumbers are with the slab held still, so by the reduced mass the stretch of a bond to one of its atoms is too low, by up to about half where that atom is much the lighter. The layer is held still too, so the stretch of a heavy atom's bond to one of its light atoms can be several times too low. The layer's copies are spectators, and whatever the equation names is added to them. Every structure has that same count, which stay whole on the slab but are arranged anew, and its energy is taken against the layer alone, as its own search arranged it, which needn't be the lowest way. What is added can squeeze the spectators into the rest of a small cell, which can cost more than on a wide face at this coverage. Only a metal atom that is added, bare or in a complex, may bond to spectators, and not if one of its ligands is their like. Any other bond to one counts as another species, and so as another step. Whether such a layer would form, or last at a process's temperature, isn't tested here.", "the_layer_alone_in_rev-vdW-DF2": {"copies_by_their_bonds": {"C to 1 Al and 1 Sc": 10}}, "known_errors": ["Against 9 binding energies of H, O and small molecules on Ru, Rh and Ir, derived from measurements, the mean absolute error was 0.33 eV (29% of the mean size) in rev-vdW-DF2, 0.49 (43%) in r²SCAN+rVV10, 0.33 (29%) in optB88-vdW and 0.29 (25%) in RPBE. In rev-vdW-DF2, all of them were too strong. RPBE's error is mostly that of NH₃ and two alkanes, which it binds too weakly or not at all. In rev-vdW-DF2, 7 differences between them of over 0.2 eV (0.61 on average) were 25% off, and 100% had the right sign. So rev-vdW-DF2 missed our pass mark (0.2 eV and 25%, with differences under 50% off and 85% right in sign). Trends between faces are barely tested. No measured case had a halogen, a precursor or a large ligand, or was on Mo or a compound.", "In all 26 whole reactions that were checked against tabulated enthalpies (of metal halides, carbonyls and RuO₄), all four methods put the way from the gaseous precursor to the film too far uphill, by a mean 1.6 to 1.9 eV a molecule (47% to 57% of the mean size). Their spread doesn't show this error, and how it's shared among the steps is unknown.", "That check is of clean faces. Among spectators only two values were checked, water's binding among O on Ru and CO's barrier to burning among O on Rh (with 0.44 of a layer, against the measured 0.5), and the mean absolute error was 0.18 eV (20% of the mean size) in rev-vdW-DF2, 0.33 (37%) in r²SCAN+rVV10, 0.18 (21%) in optB88-vdW and 0.27 (30%) in RPBE. These are too few for a pass.", "A lower arrangement may exist. A fragment that is no step's reactant has seldom had such a start.", "Of 161 random states and tops on covered faces, a search twice as long from another seed found one lower by over 0.1 eV for 29 (18%), by 1.12 eV at most, and only a higher one for 25. It found one for 1 of the 2 that had none.", "In 14 random cases with no spin in the narrower cells, VASP's r²SCAN+rVV10 gave the saddles' heights over their two ends within 0.008 eV of this program's on average (1.0% of their mean size), and 0.04 eV at worst."], "search": "The learned potential PET-MAD relaxed 64 starts, and then 32 changes to the lowest. Some were set aside, as a spectator rose out of contact with the slab (50 starts); it broke up (1 start); it bonded to a spectator (1 start). Another learned potential relaxed the lowest again. DFT relaxed 5 of the proposed structures.", "reaction": "Al(solid) + 2 CH4(g) → Al(CH3)2* + H2(g)", "its_energy_eV": {"covered": {"rev-vdW-DF2": 1.53, "r²SCAN+rVV10": 1.62, "optB88-vdW": 1.31, "RPBE": 2.51, "range": "1.20 eV, 69% of their mean size (0.31 eV without RPBE)", "signs": "agree"}, "clean": {"rev-vdW-DF2": 0.29, "r²SCAN+rVV10": 0.33, "optB88-vdW": 0.14, "RPBE": 0.91}}, "rise_from_the_clean_face_eV": {"rev-vdW-DF2": 1.24, "r²SCAN+rVV10": 1.29, "optB88-vdW": 1.16, "RPBE": 1.6, "range": "0.44 eV, 33% of their mean size (0.13 eV without RPBE)", "signs": "agree"}, "in_rev-vdW-DF2": {"bonded": "Al to 1 Al", "bonded_on_the_clean_face": "Al to 2 Al and 1 Sc; C to 1 Sc", "bonds_to_the_slab_Å": {"Al1–Al(s)": [2.68]}, "own_bonds_Å": {"Al1–C2": 2.0, "C2–H3": 1.1, "C2–H4": 1.1, "C2–H5": 1.1, "Al1–C6": 1.99, "C6–H7": 1.1, "C6–H8": 1.1, "C6–H9": 1.1}, "bader_charge_e": -0.01, "bader_charges_e": {"Al1": 1.46, "C2": -0.69, "H3": -0.03, "H4": -0.01, "H5": -0.01, "C6": -0.7, "H7": -0.01, "H8": -0.01, "H9": -0.01}, "work_function_eV": {"the_layer_alone": 3.47, "with_it": 3.6}, "wavenumbers_cm-1": "57 71 80 118 141 155 175 188 229 551 557 567 627 630 716 1156 1173 1391 1393 1400 1408 2909 2911 2968 2977 3014 3040", "to_the_nearest_spectators_Å": ["H9–H(l) 1.99", "H3–H(l) 2.11", "H3–H(l) 2.25"], "structure_Å": "Al1 0.00 0.00 2.58; C2 -1.52 0.82 3.59; H3 -2.21 1.44 3.01; H4 -1.10 1.45 4.39; H5 -2.11 0.03 4.09; C6 1.27 -0.58 4.00; H7 1.57 0.33 4.56; H8 0.68 -1.19 4.70; H9 2.18 -1.14 3.75; Al(s) 0.07 -0.46 -0.06; H(l) 2.88 -1.56 1.94; H(l) -4.02 2.28 2.32; H(l) -3.68 0.18 1.88"}, "run_times": ["a search for a fragment's layers with the learned potential PET-MAD (128 atoms): 4,426 s on 16 vCPUs (AMD EPYC).", "anneals by molecular dynamics, and relaxations with a learned potential, and not DFT (104 atoms): 67 s on one shared H100.", "relaxations with a learned potential, and not DFT, 2 runs (104 to 113 atoms): 1 to 2 s each on one shared H100.", "rev-vdW-DF2 relaxation of a slab in our DFT code, 9 runs (104 to 113 atoms): 49 to 142 s each on 16 vCPUs (AMD EPYC).", "rev-vdW-DF2 single point on a slab in our DFT code, with a search for lower electronic states, 3 runs (104 to 113 atoms): 62 to 230 s each on 16 vCPUs (AMD EPYC, Intel Xeon).", "a search for a fragment's poses with the learned potential PET-MAD (73 atoms): 582 s on 16 vCPUs (AMD EPYC).", "a search for a fragment's poses among spectators with the learned potential PET-MAD (113 atoms): 699 s on 16 vCPUs (Intel Xeon).", "r²SCAN+rVV10 single point on a slab in our DFT code, with a search for lower electronic states, 2 runs (104 to 113 atoms): 75 to 99 s each on 16 vCPUs (AMD EPYC).", "optB88-vdW single point on a slab in our DFT code, with a search for lower electronic states, 2 runs (104 to 113 atoms): 35 to 56 s each on 16 vCPUs (AMD EPYC, Intel Xeon).", "RPBE single point on a slab in our DFT code, with a search for lower electronic states, 2 runs (104 to 113 atoms): 38 to 166 s each on 16 vCPUs (AMD EPYC, Intel Xeon).", "rev-vdW-DF2 force constants of an adsorbate by finite differences in our DFT code, 2 runs (113 atoms): 233 to 481 s each on 16 vCPUs (AMD EPYC, Intel Xeon)."]}